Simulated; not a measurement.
{"series": "A radical breaks one of a surface atom's bonds (the etchant: X; the surface: Ge(111), with one H on each top Ge atom; the site: 1; the bond: to *Ge (a back bond); the atom's end groups: X₃; the atom's bonds to the solid: 1; the atom that the radical attacks: the reacting one; the earlier steps: 2 × HX)", "what_changes": "the halogen X", "about": "These values are gathered from the members' own records, and the series may have further members that aren't given here. A pair of members is compared in the methods that have both. The methods disagree on it if two put it in opposite orders, each by more than any stated margin, and it's otherwise too close to tell if one is within that margin. Signs are counted likewise. A percentage is null where the mean size is within the margin. Agreement between methods doesn't show that they're right.", "quantities": [{"quantity": "the barrier from the lowest earlier minimum on the surface to the saddle, in eV", "methods_and_checks": [{"for": ["F", "I"], "about": "Plane-wave PAW DFT on slabs in the DFT code, with no zero-point terms. A learned potential proposed the structures, r²SCAN+rVV10 converged them, and any other method is a single point on those. For five abstractions of H from silanes and germane by H or Br atoms in the gas, whose measured activation energies are 0.03 to 0.22 eV, r²SCAN+rVV10 and HSE06-D3(BJ) gave no barrier, and CCSD(T) on r²SCAN+rVV10's paths was 67% too low, so all missed our mark. The highest step of one atom's removal didn't predict the measured activation energies of eight whole etches of Si and SiO₂, and missed our mark. Three of those, all by halogens or their atoms, had a stage for which no path to a stable product was found, and the other five were off by 0.8 eV on average (about 80%). RPBE has no dispersion term, so can put a state that dispersion binds, as it does a large adsorbed molecule, far too high. The methods' agreement is therefore also counted without it."}, {"for": ["Cl", "Br"], "about": "Plane-wave PAW DFT on slabs in the DFT code, with no zero-point terms. A learned potential proposed the structures, r²SCAN+rVV10 converged them, and any other method is a single point on those. For five abstractions of H from silanes and germane by H or Br atoms in the gas, whose measured activation energies are 0.03 to 0.22 eV, r²SCAN+rVV10 and HSE06-D3(BJ) gave no barrier, and CCSD(T) on r²SCAN+rVV10's paths was 67% too low, so all missed our mark. The highest step of one atom's removal didn't predict the measured activation energies of eight whole etches of Si and SiO₂, and missed our mark. Three of those, all by halogens or their atoms, had a stage for which no path to a stable product was found, and the other five were off by 0.8 eV on average (about 80%). RPBE has no dispersion term, so can put a state that dispersion binds, as it does a large adsorbed molecule, far too high. The methods' agreement is therefore also counted without it. A value “on a cluster” is a hybrid's on the slab, corrected to the named method on a cluster that is cut from it, and so isn't independent of that hybrid's."}], "members": [{"member": "F", "note": "A path with no barrier was found. One of its states has partly filled levels, and so no true spin state. Earlier steps left its group in a pit, and the value includes the relief of any strain there. Its path was found by leading the etchant in along one line, and a free one may react elsewhere first."}, {"member": "Cl", "note": "Its own record lists a doubt. A search for the etchant's first reaction there has a record of its own. One of its states has partly filled levels, and so no true spin state. Earlier steps left its group in a pit, and the value includes the relief of any strain there. Its path was found by leading the etchant in along one line, and a free one may react elsewhere first.", "r²SCAN+rVV10": 0.24, "HSE06-D3(BJ)": 0.46, "rev-vdW-DF2": 0.14, "RPBE": 0.26}, {"member": "Br", "note": "Its own record lists a doubt. One of its states has partly filled levels, and so no true spin state. Earlier steps left its group in a pit, and the value includes the relief of any strain there. Its path was found by leading the etchant in along one line, and a free one may react elsewhere first.", "r²SCAN+rVV10": 0.48, "HSE06-D3(BJ)": 0.69, "rev-vdW-DF2": 0.33, "RPBE": 0.49}, {"member": "I", "note": "No path was found. A search for the etchant's first reaction there has a record of its own. One of its states has partly filled levels, and so no true spin state. Earlier steps left its group in a pit, and the value includes the relief of any strain there. In r²SCAN+rVV10 a rough line to a product, with no converged saddle, rose by 0.66 eV."}], "agreement": {"margin": 0.03, "all methods but RPBE": {"on_each_member's_sign": {"agree": 2, "disagree": 0}, "on_each_pair's_order": {"agree": 1, "disagree": 0}}, "all methods": {"on_each_member's_sign": {"agree": 2, "disagree": 0}, "on_each_pair's_order": {"agree": 1, "disagree": 0}}, "HSE06-D3(BJ) against r²SCAN+rVV10": {"on_each_member's_sign": {"agree": 2, "disagree": 0}, "on_each_pair's_order": {"agree": 1, "disagree": 0}, "mean_difference": 0.215, "mean_absolute_difference_as_percent_of_the_mean_size": 59.7, "mean_absolute_difference_in_changes_between_members_as_percent_of_their_mean_size": 4.2}, "rev-vdW-DF2 against r²SCAN+rVV10": {"on_each_member's_sign": {"agree": 2, "disagree": 0}, "on_each_pair's_order": {"agree": 1, "disagree": 0}, "mean_difference": -0.125, "mean_absolute_difference_as_percent_of_the_mean_size": 34.7, "mean_absolute_difference_in_changes_between_members_as_percent_of_their_mean_size": 20.8}, "RPBE against r²SCAN+rVV10": {"on_each_member's_sign": {"agree": 2, "disagree": 0}, "on_each_pair's_order": {"agree": 1, "disagree": 0}, "mean_difference": 0.015, "mean_absolute_difference_as_percent_of_the_mean_size": 4.2, "mean_absolute_difference_in_changes_between_members_as_percent_of_their_mean_size": 4.2}}}, {"quantity": "the largest rise on the whole way from the reactants to the products, any desorption included, in eV", "methods_and_checks": [{"for": ["F", "I"], "about": "Plane-wave PAW DFT on slabs in the DFT code, with no zero-point terms. A learned potential proposed the structures, r²SCAN+rVV10 converged them, and any other method is a single point on those. For five abstractions of H from silanes and germane by H or Br atoms in the gas, whose measured activation energies are 0.03 to 0.22 eV, r²SCAN+rVV10 and HSE06-D3(BJ) gave no barrier, and CCSD(T) on r²SCAN+rVV10's paths was 67% too low, so all missed our mark. The highest step of one atom's removal didn't predict the measured activation energies of eight whole etches of Si and SiO₂, and missed our mark. Three of those, all by halogens or their atoms, had a stage for which no path to a stable product was found, and the other five were off by 0.8 eV on average (about 80%). RPBE has no dispersion term, so can put a state that dispersion binds, as it does a large adsorbed molecule, far too high. The methods' agreement is therefore also counted without it."}, {"for": ["Cl", "Br"], "about": "Plane-wave PAW DFT on slabs in the DFT code, with no zero-point terms. A learned potential proposed the structures, r²SCAN+rVV10 converged them, and any other method is a single point on those. For five abstractions of H from silanes and germane by H or Br atoms in the gas, whose measured activation energies are 0.03 to 0.22 eV, r²SCAN+rVV10 and HSE06-D3(BJ) gave no barrier, and CCSD(T) on r²SCAN+rVV10's paths was 67% too low, so all missed our mark. The highest step of one atom's removal didn't predict the measured activation energies of eight whole etches of Si and SiO₂, and missed our mark. Three of those, all by halogens or their atoms, had a stage for which no path to a stable product was found, and the other five were off by 0.8 eV on average (about 80%). RPBE has no dispersion term, so can put a state that dispersion binds, as it does a large adsorbed molecule, far too high. The methods' agreement is therefore also counted without it. A value “on a cluster” is a hybrid's on the slab, corrected to the named method on a cluster that is cut from it, and so isn't independent of that hybrid's."}], "members": [{"member": "F", "note": "No saddle was found. Its own record lists a doubt. One of its states has partly filled levels, and so no true spin state. Earlier steps left its group in a pit, and the value includes the relief of any strain there. Its path was found by leading the etchant in along one line, and a free one may react elsewhere first.", "r²SCAN+rVV10": 0.31, "HSE06-D3(BJ)": 0.32, "rev-vdW-DF2": 0.23, "RPBE": 0.0}, {"member": "Cl", "note": "Its own record lists a doubt. A search for the etchant's first reaction there has a record of its own. One of its states has partly filled levels, and so no true spin state. Earlier steps left its group in a pit, and the value includes the relief of any strain there. Its path was found by leading the etchant in along one line, and a free one may react elsewhere first.", "r²SCAN+rVV10": 0.37, "HSE06-D3(BJ)": 0.53, "rev-vdW-DF2": 0.35, "RPBE": 0.26}, {"member": "Br", "note": "Its own record lists a doubt. One of its states has partly filled levels, and so no true spin state. Earlier steps left its group in a pit, and the value includes the relief of any strain there. Its path was found by leading the etchant in along one line, and a free one may react elsewhere first.", "r²SCAN+rVV10": 0.48, "HSE06-D3(BJ)": 0.69, "rev-vdW-DF2": 0.4, "RPBE": 0.49}, {"member": "I", "note": "No path was found. A search for the etchant's first reaction there has a record of its own. One of its states has partly filled levels, and so no true spin state. Earlier steps left its group in a pit, and the value includes the relief of any strain there. In r²SCAN+rVV10 a rough line to a product, with no converged saddle, rose by 0.66 eV, before any desorption."}], "agreement": {"margin": 0.03, "all methods but RPBE": {"on_each_member's_sign": {"agree": 3, "disagree": 0}, "on_each_pair's_order": {"agree": 3, "disagree": 0}}, "all methods": {"on_each_member's_sign": {"agree": 2, "disagree": 0, "too_close_to_tell": 1}, "on_each_pair's_order": {"agree": 3, "disagree": 0}}, "HSE06-D3(BJ) against r²SCAN+rVV10": {"on_each_member's_sign": {"agree": 3, "disagree": 0}, "on_each_pair's_order": {"agree": 3, "disagree": 0}, "mean_difference": 0.127, "mean_absolute_difference_as_percent_of_the_mean_size": 32.8, "mean_absolute_difference_in_changes_between_members_as_percent_of_their_mean_size": 117.6}, "rev-vdW-DF2 against r²SCAN+rVV10": {"on_each_member's_sign": {"agree": 3, "disagree": 0}, "on_each_pair's_order": {"agree": 3, "disagree": 0}, "mean_difference": -0.06, "mean_absolute_difference_as_percent_of_the_mean_size": 15.5, "mean_absolute_difference_in_changes_between_members_as_percent_of_their_mean_size": 35.3}, "RPBE against r²SCAN+rVV10": {"on_each_member's_sign": {"agree": 2, "disagree": 0, "too_close_to_tell": 1}, "on_each_pair's_order": {"agree": 3, "disagree": 0}, "mean_difference": -0.137, "mean_absolute_difference_as_percent_of_the_mean_size": 37.1, "mean_absolute_difference_in_changes_between_members_as_percent_of_their_mean_size": 188.2}}}, {"quantity": "the saddle's energy from the gas, in eV", "methods_and_checks": [{"for": ["F", "I"], "about": "Plane-wave PAW DFT on slabs in the DFT code, with no zero-point terms. A learned potential proposed the structures, r²SCAN+rVV10 converged them, and any other method is a single point on those. For five abstractions of H from silanes and germane by H or Br atoms in the gas, whose measured activation energies are 0.03 to 0.22 eV, r²SCAN+rVV10 and HSE06-D3(BJ) gave no barrier, and CCSD(T) on r²SCAN+rVV10's paths was 67% too low, so all missed our mark. The highest step of one atom's removal didn't predict the measured activation energies of eight whole etches of Si and SiO₂, and missed our mark. Three of those, all by halogens or their atoms, had a stage for which no path to a stable product was found, and the other five were off by 0.8 eV on average (about 80%). RPBE has no dispersion term, so can put a state that dispersion binds, as it does a large adsorbed molecule, far too high. The methods' agreement is therefore also counted without it."}, {"for": ["Cl", "Br"], "about": "Plane-wave PAW DFT on slabs in the DFT code, with no zero-point terms. A learned potential proposed the structures, r²SCAN+rVV10 converged them, and any other method is a single point on those. For five abstractions of H from silanes and germane by H or Br atoms in the gas, whose measured activation energies are 0.03 to 0.22 eV, r²SCAN+rVV10 and HSE06-D3(BJ) gave no barrier, and CCSD(T) on r²SCAN+rVV10's paths was 67% too low, so all missed our mark. The highest step of one atom's removal didn't predict the measured activation energies of eight whole etches of Si and SiO₂, and missed our mark. Three of those, all by halogens or their atoms, had a stage for which no path to a stable product was found, and the other five were off by 0.8 eV on average (about 80%). RPBE has no dispersion term, so can put a state that dispersion binds, as it does a large adsorbed molecule, far too high. The methods' agreement is therefore also counted without it. A value “on a cluster” is a hybrid's on the slab, corrected to the named method on a cluster that is cut from it, and so isn't independent of that hybrid's."}], "members": [{"member": "F", "note": "A path with no barrier was found. One of its states has partly filled levels, and so no true spin state. Earlier steps left its group in a pit, and the value includes the relief of any strain there. Its path was found by leading the etchant in along one line, and a free one may react elsewhere first."}, {"member": "Cl", "note": "Its own record lists a doubt. A search for the etchant's first reaction there has a record of its own. One of its states has partly filled levels, and so no true spin state. Earlier steps left its group in a pit, and the value includes the relief of any strain there. Its path was found by leading the etchant in along one line, and a free one may react elsewhere first.", "r²SCAN+rVV10": -0.13, "HSE06-D3(BJ)": 0.17, "rev-vdW-DF2": -0.31, "RPBE": -0.02}, {"member": "Br", "note": "Its own record lists a doubt. One of its states has partly filled levels, and so no true spin state. Earlier steps left its group in a pit, and the value includes the relief of any strain there. Its path was found by leading the etchant in along one line, and a free one may react elsewhere first.", "r²SCAN+rVV10": 0.08, "HSE06-D3(BJ)": 0.34, "rev-vdW-DF2": -0.14, "RPBE": 0.28}, {"member": "I", "note": "No path was found. A search for the etchant's first reaction there has a record of its own. One of its states has partly filled levels, and so no true spin state. Earlier steps left its group in a pit, and the value includes the relief of any strain there. In r²SCAN+rVV10 a rough line to a product, with no converged saddle, had its top at +0.01 eV."}], "agreement": {"margin": 0.03, "all methods but RPBE": {"on_each_member's_sign": {"agree": 0, "disagree": 2}, "on_each_pair's_order": {"agree": 1, "disagree": 0}}, "all methods": {"on_each_member's_sign": {"agree": 0, "disagree": 2}, "on_each_pair's_order": {"agree": 1, "disagree": 0}}, "HSE06-D3(BJ) against r²SCAN+rVV10": {"on_each_member's_sign": {"agree": 1, "disagree": 1}, "on_each_pair's_order": {"agree": 1, "disagree": 0}, "mean_difference": 0.28, "mean_absolute_difference_as_percent_of_the_mean_size": 266.7, "mean_absolute_difference_in_changes_between_members_as_percent_of_their_mean_size": 19.0}, "rev-vdW-DF2 against r²SCAN+rVV10": {"on_each_member's_sign": {"agree": 1, "disagree": 1}, "on_each_pair's_order": {"agree": 1, "disagree": 0}, "mean_difference": -0.2, "mean_absolute_difference_as_percent_of_the_mean_size": 190.5, "mean_absolute_difference_in_changes_between_members_as_percent_of_their_mean_size": 19.0}, "RPBE against r²SCAN+rVV10": {"on_each_member's_sign": {"agree": 1, "disagree": 0, "too_close_to_tell": 1}, "on_each_pair's_order": {"agree": 1, "disagree": 0}, "mean_difference": 0.155, "mean_absolute_difference_as_percent_of_the_mean_size": 147.6, "mean_absolute_difference_in_changes_between_members_as_percent_of_their_mean_size": 42.9}}}, {"quantity": "the reaction energy, in eV", "methods_and_checks": [{"for": ["F", "I"], "about": "Plane-wave PAW DFT on slabs in the DFT code, with no zero-point terms. A learned potential proposed the structures, r²SCAN+rVV10 converged them, and any other method is a single point on those. For five abstractions of H from silanes and germane by H or Br atoms in the gas, whose measured activation energies are 0.03 to 0.22 eV, r²SCAN+rVV10 and HSE06-D3(BJ) gave no barrier, and CCSD(T) on r²SCAN+rVV10's paths was 67% too low, so all missed our mark. The highest step of one atom's removal didn't predict the measured activation energies of eight whole etches of Si and SiO₂, and missed our mark. Three of those, all by halogens or their atoms, had a stage for which no path to a stable product was found, and the other five were off by 0.8 eV on average (about 80%). RPBE has no dispersion term, so can put a state that dispersion binds, as it does a large adsorbed molecule, far too high. The methods' agreement is therefore also counted without it."}, {"for": ["Cl", "Br"], "about": "Plane-wave PAW DFT on slabs in the DFT code, with no zero-point terms. A learned potential proposed the structures, r²SCAN+rVV10 converged them, and any other method is a single point on those. For five abstractions of H from silanes and germane by H or Br atoms in the gas, whose measured activation energies are 0.03 to 0.22 eV, r²SCAN+rVV10 and HSE06-D3(BJ) gave no barrier, and CCSD(T) on r²SCAN+rVV10's paths was 67% too low, so all missed our mark. The highest step of one atom's removal didn't predict the measured activation energies of eight whole etches of Si and SiO₂, and missed our mark. Three of those, all by halogens or their atoms, had a stage for which no path to a stable product was found, and the other five were off by 0.8 eV on average (about 80%). RPBE has no dispersion term, so can put a state that dispersion binds, as it does a large adsorbed molecule, far too high. The methods' agreement is therefore also counted without it. A value “on a cluster” is a hybrid's on the slab, corrected to the named method on a cluster that is cut from it, and so isn't independent of that hybrid's."}], "members": [{"member": "F", "note": "Its own record lists a doubt. One of its states has partly filled levels, and so no true spin state. Earlier steps left its group in a pit, and the value includes the relief of any strain there.", "r²SCAN+rVV10": -2.96, "HSE06-D3(BJ)": -2.73, "rev-vdW-DF2": -3.36, "RPBE": -3.74}, {"member": "Cl", "note": "Its own record lists a doubt. A search for the etchant's first reaction there has a record of its own. One of its states has partly filled levels, and so no true spin state. Earlier steps left its group in a pit, and the value includes the relief of any strain there.", "r²SCAN+rVV10": -1.98, "HSE06-D3(BJ)": -1.65, "rev-vdW-DF2": -2.08, "RPBE": -2.91}, {"member": "Br", "note": "Its own record lists a doubt. One of its states has partly filled levels, and so no true spin state. Earlier steps left its group in a pit, and the value includes the relief of any strain there.", "r²SCAN+rVV10": -1.49, "HSE06-D3(BJ)": -1.18, "rev-vdW-DF2": -1.44, "RPBE": -2.33}, {"member": "I", "note": "Its own record lists a doubt. A search for the etchant's first reaction there has a record of its own. One of its states has partly filled levels, and so no true spin state. Earlier steps left its group in a pit, and the value includes the relief of any strain there.", "r²SCAN+rVV10": -1.08, "HSE06-D3(BJ)": -0.63, "rev-vdW-DF2": -1.22, "RPBE": -2.15}], "agreement": {"margin": 0.03, "all methods but RPBE": {"on_each_member's_sign": {"agree": 4, "disagree": 0}, "on_each_pair's_order": {"agree": 6, "disagree": 0}}, "all methods": {"on_each_member's_sign": {"agree": 4, "disagree": 0}, "on_each_pair's_order": {"agree": 6, "disagree": 0}}, "HSE06-D3(BJ) against r²SCAN+rVV10": {"on_each_member's_sign": {"agree": 4, "disagree": 0}, "on_each_pair's_order": {"agree": 6, "disagree": 0}, "mean_difference": 0.33, "mean_absolute_difference_as_percent_of_the_mean_size": 17.6, "mean_absolute_difference_in_changes_between_members_as_percent_of_their_mean_size": 11.1}, "rev-vdW-DF2 against r²SCAN+rVV10": {"on_each_member's_sign": {"agree": 4, "disagree": 0}, "on_each_pair's_order": {"agree": 6, "disagree": 0}, "mean_difference": -0.147, "mean_absolute_difference_as_percent_of_the_mean_size": 9.2, "mean_absolute_difference_in_changes_between_members_as_percent_of_their_mean_size": 22.7}, "RPBE against r²SCAN+rVV10": {"on_each_member's_sign": {"agree": 4, "disagree": 0}, "on_each_pair's_order": {"agree": 6, "disagree": 0}, "mean_difference": -0.905, "mean_absolute_difference_as_percent_of_the_mean_size": 48.2, "mean_absolute_difference_in_changes_between_members_as_percent_of_their_mean_size": 15.7}}}, {"quantity": "the adsorption energy, in eV", "methods_and_checks": ["Plane-wave PAW DFT on slabs in the DFT code, with no zero-point terms. A learned potential proposed the structures, r²SCAN+rVV10 converged them, and any other method is a single point on those. For five abstractions of H from silanes and germane by H or Br atoms in the gas, whose measured activation energies are 0.03 to 0.22 eV, r²SCAN+rVV10 and HSE06-D3(BJ) gave no barrier, and CCSD(T) on r²SCAN+rVV10's paths was 67% too low, so all missed our mark. The highest step of one atom's removal didn't predict the measured activation energies of eight whole etches of Si and SiO₂, and missed our mark. Three of those, all by halogens or their atoms, had a stage for which no path to a stable product was found, and the other five were off by 0.8 eV on average (about 80%). RPBE has no dispersion term, so can put a state that dispersion binds, as it does a large adsorbed molecule, far too high. The methods' agreement is therefore also counted without it. A value “on a cluster” is a hybrid's on the slab, corrected to the named method on a cluster that is cut from it, and so isn't independent of that hybrid's."], "members": [{"member": "Cl", "note": "Its own record lists a doubt. A search for the etchant's first reaction there has a record of its own. One of its states has partly filled levels, and so no true spin state. Earlier steps left its group in a pit, and the value includes the relief of any strain there.", "r²SCAN+rVV10": -0.37, "HSE06-D3(BJ)": -0.29, "rev-vdW-DF2": -0.45, "RPBE": -0.27, "ωB97M-V on a cluster": -0.24}, {"member": "Br", "note": "Its own record lists a doubt. One of its states has partly filled levels, and so no true spin state. Earlier steps left its group in a pit, and the value includes the relief of any strain there.", "r²SCAN+rVV10": -0.4, "HSE06-D3(BJ)": -0.35, "rev-vdW-DF2": -0.46, "RPBE": -0.22, "ωB97M-V on a cluster": -0.22}], "agreement": {"margin": 0.03, "all methods but RPBE and ωB97M-V on a cluster": {"on_each_member's_sign": {"agree": 2, "disagree": 0}, "on_each_pair's_order": {"agree": 0, "disagree": 0, "too_close_to_tell": 1}}, "all methods": {"on_each_member's_sign": {"agree": 2, "disagree": 0}, "on_each_pair's_order": {"agree": 0, "disagree": 1}}, "HSE06-D3(BJ) against r²SCAN+rVV10": {"on_each_member's_sign": {"agree": 2, "disagree": 0}, "on_each_pair's_order": {"agree": 0, "disagree": 0, "too_close_to_tell": 1}, "mean_difference": 0.065, "mean_absolute_difference_as_percent_of_the_mean_size": 16.9, "mean_absolute_difference_in_changes_between_members_as_percent_of_their_mean_size": 100.0}, "rev-vdW-DF2 against r²SCAN+rVV10": {"on_each_member's_sign": {"agree": 2, "disagree": 0}, "on_each_pair's_order": {"agree": 0, "disagree": 0, "too_close_to_tell": 1}, "mean_difference": -0.07, "mean_absolute_difference_as_percent_of_the_mean_size": 18.2, "mean_absolute_difference_in_changes_between_members_as_percent_of_their_mean_size": 66.7}, "RPBE against r²SCAN+rVV10": {"on_each_member's_sign": {"agree": 2, "disagree": 0}, "on_each_pair's_order": {"agree": 0, "disagree": 0, "too_close_to_tell": 1}, "mean_difference": 0.14, "mean_absolute_difference_as_percent_of_the_mean_size": 36.4, "mean_absolute_difference_in_changes_between_members_as_percent_of_their_mean_size": 266.7}, "ωB97M-V on a cluster against r²SCAN+rVV10": {"on_each_member's_sign": {"agree": 2, "disagree": 0}, "on_each_pair's_order": {"agree": 0, "disagree": 0, "too_close_to_tell": 1}, "mean_difference": 0.155, "mean_absolute_difference_as_percent_of_the_mean_size": 40.3, "mean_absolute_difference_in_changes_between_members_as_percent_of_their_mean_size": 166.7}}}]}